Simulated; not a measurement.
{"formula": "SrLa2Te4", "space_group": "I-42d", "property": "relaxed structure and formation energy", "method": {"name": "r²SCAN+rVV10", "program": "dft", "known_error": "On compounds with a large volume per atom in our tests, it missed measured formation enthalpies by 0.06 eV per atom and volumes by 1.7% on average. Its competing phases and elements may have used one too. Put on one zero, their energies agreed within 0.13 meV per atom in nine of ten, but about one magnetic run in fifty ended in another state."}, "notes": ["A learned potential took the relaxation's first steps, and DFT finished it. No distortion of lower symmetry was looked for, except any that an order of spins or orbitals brings, so the crystal may be unstable against one.", "The values with spin–orbit coupling rest on a further run, with no atom moved. All the others leave it out.", "The hull is built from a list of measured and predicted phases of these elements, in the same method. Most of those were relaxed by a learned potential and then loosely by DFT, which in a few left the potential's cell as it was.", "The formation energy is relative to fcc Sr (ferromagnetic in r²SCAN+rVV10, unlike the real metal; the moments lower that metal by about 8 meV per Sr atom), double hcp La and trigonal Te.", "Our list of phases has no other structure of this formula, so none was compared.", "The gap in r²SCAN+rVV10 is typically 20 to 30% too narrow, by our tests.", "With spin–orbit coupling a gap in r²SCAN+rVV10 is usually too narrow, so it needn't be nearer the real one than the gap without."], "values": {"formation_energy_eV_per_atom": -1.93, "energy_above_hull_meV_per_atom": 0, "cohesive_energy_eV_per_atom": 4.85, "band_gap_eV": 1.61, "gap_is_direct": true, "least_direct_gap_eV": 1.61, "density_g_per_cm3": 6.29, "volume_Å3_per_atom": 33.05, "magnetic_order": "none", "formation_energy_with_spin_orbit_eV_per_atom": -1.923, "band_gap_with_spin_orbit_eV": 1.36, "least_direct_gap_with_spin_orbit_eV": 1.36, "dimensions_of_bonding": 3, "is_polar": false, "nearest_neighbours_Å": {"La–Te": 3.25, "Sr–Te": 3.3}, "neighbours": {"Sr": "8 Te (4 at 3.30 and 4 at 3.50 Å)", "La": "8 Te (2 at 3.25, 2 at 3.28 and 4 at 3.46 Å)", "Te": "4 La (1 at 3.25, 1 at 3.28 and 2 at 3.46 Å) and 2 Sr at 3.30 and 3.50 Å"}, "lowest_mixture_of_other_formulas": [{"formula": "La2Te3", "space_group": "Pnma", "share_of_atoms": 0.714, "formation_energy_eV_per_atom": -1.885, "structure_is_by_analogy": true}, {"formula": "SrTe", "space_group": "Fm-3m", "share_of_atoms": 0.286, "formation_energy_eV_per_atom": -2.04, "structure_is_from": "the Materials Project"}], "energy_above_that_mixture_meV_per_atom": -1}, "structure": {"cell": {"a": 9.743, "c": 9.747}, "sites": [["Sr", "4a", 0, 0, 0], ["La", "8d", 0.3722, 0.25, 0.125], ["Te", "16e", 0.0759, 0.1741, 0.3049]], "relaxed_in": "r²SCAN+rVV10", "before_relaxation": {"source": "a calculated one, made by putting other elements into a structure from the Materials Project or the Crystallography Open Database and relaxing it with the learned potential PET-OMat", "space_group": "I-42d", "cell": {"a": 9.786, "c": 9.781}, "sites": [["Sr", "4a", 0, 0, 0], ["La", "8d", 0.3731, 0.25, 0.125], ["Te", "16e", 0.0766, 0.173, 0.3047]]}}, "notes_on_the_results": {"notes": ["Through its 8 Te, Sr shares faces with 8 La, edges with 4 Sr, and corners with 8 La. Through its 8 Te, La shares faces with 4 Sr and 4 La, edges with 4 La, and corners with 4 Sr and 4 La.", "The relaxed crystal is itself among the listed phases, one built by analogy.", "No moments survive from a start with parallel spins.", "The band gap is direct, at Γ. The valence bands are as high at a point near k = (0, 0, 0.22), to within 0.01 eV. Here k is in the reciprocal axes of the conventional cell."]}, "run_times": {"relaxation_and_ground_state": ["The learned potential PET-MAD, first guess at the structure, which DFT may not use (14 atoms): 14 s on 4 vCPUs (AMD EPYC).", "r²SCAN+rVV10 single point, 3 runs (14 atoms): from 16 s (16 k-points) to 33 s (5×5×5 k-mesh) on 4 vCPUs (AMD EPYC), summing to 82 s.", "r²SCAN+rVV10 relaxation (14 atoms, 3×3×3 k-mesh, 5 steps): 33 s on 4 vCPUs (AMD EPYC).", "r²SCAN+rVV10 single point with band energies (14 atoms, 3×3×3 k-mesh, bands at 42 k-points): 22 s on 16 vCPUs (AMD EPYC).", "r²SCAN+rVV10 single point with band energies, 4 runs (14 atoms, 3×3×3 k-mesh): from 26 s to 31 s (both of those: bands at 12 k-points) on 4 vCPUs (AMD EPYC), summing to 1.9 min.", "r²SCAN+rVV10+SOC single point with band energies, 2 runs (14 atoms, 16 k-points): 27 s (bands at 9 k-points) and 41 s (with a search for the band edges over many further k-points) on 16 vCPUs (AMD EPYC).", "Together these used 40 vCPU-minutes."]}}